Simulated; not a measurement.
{"formula": "Zn3Al2S6", "space_group": "R3", "property": "Seebeck coefficient against doping and temperature", "of": {"carriers": "electrons"}, "method": {"name": "Boltzmann equation at a constant relaxation time, on HSE06's bands with spin–orbit coupling, as our own script fitted them to its levels and r²SCAN's", "program": "The DFT code and BoltzTraP2 26.3.1", "known_error": "In our only tests with gaps over 1 eV in r²SCAN, on three oxides and TiCoSb, whose gaps reach 2.2 eV, it fell short of all 14 measured coefficients, typically by a third."}, "notes": ["BoltzTraP2 interpolated the bands from 178 k-points that symmetry leaves distinct, and misses further points near the edges by about 1 meV.", "Each mass is that of one parabolic band with as many electrons and the same conductivity or Seebeck coefficient.", "The values without an axis are for grains of all orientations side by side.", "While one sign of carrier conducts, the coefficient depends on how the relaxation time changes with energy, and not on its length. The second set of values has scattering in proportion to the density of states, which in doped crystals missed measurements by more, nearly always falling short, and sometimes had the wrong sign.", "Doping only moves the Fermi level in the static crystal's bands, which is crude at 10²¹ per cm³. Phonon drag and polarons are left out, and whether the crystal can be so doped or so heated isn't calculated.", "The remaining notes are on the crystal's structure and ground state.", "The gap in r²SCAN is typically 20 to 30% too narrow, by our tests."], "caution": "Some of these results are doubtful; see the notes after them.", "structure": {"cell": {"a": 6.558, "c": 18.353}, "sites": [["Zn", "9b", 0.005, 0.3172, 0], ["Al", "3a", 0, 0, 0.1653], ["Al", "3a", 0, 0, 0.5019], ["S", "3a", 0, 0, 0.2898], ["S", "3a", 0, 0, 0.6268], ["S", "3a", 0, 0, 0.9505], ["S", "9b", 0.0148, 0.3352, 0.1276]], "relaxed_in": "r²SCAN", "starting_structure": "a calculated one from the Materials Project"}, "values": {"net_doping_per_cm3": [1e+18, 1e+19, 1e+20, 1e+21], "seebeck_coefficient_microvolt_per_K": {"300 K": [-312, -134, -37, null], "600 K": [-403, -214, -89, null], "900 K": [-474, -283, -148, null]}, "seebeck_coefficient_with_scattering_by_density_of_states_microvolt_per_K": {"300 K": [-263, -97, -15, null], "600 K": [-350, -164, -24, null], "900 K": [-402, -209, -46, null]}, "seebeck_coefficient_by_axis_microvolt_per_K": {"a": {"300 K": [-312, -134, -37, null], "600 K": [-403, -214, -89, null], "900 K": [-475, -283, -148, null]}, "c": {"300 K": [-312, -134, -37, null], "600 K": [-403, -214, -89, null], "900 K": [-474, -283, -147, null]}}, "conductivity_over_relaxation_time_1e18_per_ohm_m_s": {"300 K": [0.11, 1.1, 9.5, null], "600 K": [0.11, 1.1, 9.2, null], "900 K": [0.1, 0.98, 8.4, null]}, "conductivity_over_relaxation_time_by_axis_1e18_per_ohm_m_s": {"a": {"300 K": [0.11, 1.1, 9.3, null], "600 K": [0.11, 1.0, 9.0, null], "900 K": [0.098, 0.96, 8.3, null]}, "c": {"300 K": [0.12, 1.2, 9.8, null], "600 K": [0.11, 1.1, 9.5, null], "900 K": [0.1, 1.0, 8.8, null]}}, "fermi_level_above_the_conduction_band_bottom_eV": {"300 K": [-0.02, 0.06, 0.29, null], "600 K": [-0.11, 0.03, 0.27, null], "900 K": [-0.22, -0.03, 0.23, null]}, "conductivity_mass_in_electron_masses": {"300 K": [0.25, 0.25, 0.3, null], "600 K": [0.26, 0.27, 0.31, null], "900 K": [0.28, 0.29, 0.33, null]}, "seebeck_mass_in_electron_masses": {"300 K": [0.24, 0.24, 0.27, null], "600 K": [0.25, 0.25, 0.34, null], "900 K": [0.29, 0.3, 0.43, null]}, "highest_power_factor_over_relaxation_time_1e10_W_per_m_K2_s": {"300 K": 9.5, "600 K": 28, "900 K": 45}, "doping_at_that_power_factor_per_cm3": {"300 K": 4e+20, "600 K": 5e+20, "900 K": 7e+20}, "seebeck_coefficient_at_that_power_factor_microvolt_per_K": {"300 K": -56, "600 K": -90, "900 K": -108}, "with_a_coefficient_of_at_least_100_microvolt_per_K": {"highest_power_factor_over_relaxation_time_1e10_W_per_m_K2_s": {"300 K": 2.0, "600 K": 6.1}, "doping_at_that_power_factor_per_cm3": {"300 K": 1e+19, "600 K": 6e+19}, "seebeck_coefficient_at_that_power_factor_microvolt_per_K": {"300 K": -132, "600 K": -100}}, "gap_of_these_bands_eV": 3.76}, "ground_state": {"method": "r²SCAN", "program": "dft", "energy_above_hull_meV_per_atom": 25, "magnetic_order": "none"}, "notes_on_the_results": {"notes": ["The bands are r²SCAN's, corrected by a fit to HSE06's own levels at 42 k-points. Near the edges the fit misses a point that is left out of it by about 2 meV, on average.", "The bands have a gap of 3.76 eV, against a gap of 3.16 eV in r²SCAN with spin–orbit coupling.", "Within 0.3 eV of their bottom, the conduction bands have minima at Γ (one valley).", "A null Seebeck coefficient at one doping is where the Fermi level would lie over 0.5 eV beyond the gap, which wasn't calculated.", "The highest power factor is sought among the dopings of 10¹⁷ to 10²¹ per cm³ that give the coefficient the carriers' own sign, and leave the Fermi level within 0.5 eV of the gap. At 300, 600 and 900 K it is still rising at one of those limits. At 300 and 600 K its coefficient is under 100 μV/K in size, so the carriers' own conduction of heat would leave a poor thermoelectric."]}, "run_times": {"this_property": ["r²SCAN+SOC single point with band energies, 5 runs (11 atoms, 50 k-points): from 7 s (bands at 5 k-points) to 23 s (bands at 113 k-points) on 16 vCPUs (AMD EPYC), summing to 68 s.", "Gaussian-process model of a hybrid's correction to the bands, 3 runs: 1 to 2 s each on 4 vCPUs (AMD EPYC), summing to 4 s.", "HSE06+SOC single point with band energies, 2 runs (11 atoms, 25 k-points, light settings): 2.3 min (bands at 16 k-points) and 3.5 min (bands at 21 k-points) on 16 vCPUs (AMD EPYC).", "BoltzTraP2, band interpolation and Boltzmann transport (11 atoms, 16 bands, 178 irreducible k-points): 7 s on 4 vCPUs (AMD EPYC).", "BoltzTraP2, band interpolation and search for valleys (11 atoms, 16 bands, 178 irreducible k-points): 3 s on 4 vCPUs (AMD EPYC).", "Together these used 1.9 vCPU-hours."]}}